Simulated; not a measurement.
{"formula": "K2TaO3F", "space_group": "I4mm", "property": "relaxed structure and formation energy", "method": {"name": "r²SCAN", "program": "dft", "known_error": "On oxides and halides in our tests, it missed measured formation enthalpies by 0.07 eV per atom and volumes by 1% on average. Its competing phases and elements may have used any of our builds. Put on one zero, their energies agreed within 0.13 meV per atom in nine of ten, but about one magnetic run in fifty ended in another state."}, "notes": ["A learned potential took the relaxation's first steps, and DFT finished it. No distortion of lower symmetry was looked for, except any that an order of spins or orbitals brings, so the crystal may be unstable against one.", "The values with spin–orbit coupling rest on a further run, with no atom moved. All the others leave it out.", "The hull is built from a list of measured and predicted phases of these elements, in the same method. Most of those were relaxed by a learned potential and then loosely by DFT, which in a few left the potential's cell as it was.", "In our tests the cohesive energies of 22 transition metals missed by 0.4 eV per atom on average, and a compound carries its elements' errors in proportion.", "A label such as K1 counts that element's sites, in the structure's order.", "The formation energy is relative to bcc K, bcc Ta, O₂ molecules and F₂ molecules.", "Our list of phases has no other structure of this formula, so none was compared.", "The gap in r²SCAN is typically 20 to 30% too narrow, by our tests."], "structure": {"cell": {"a": 3.95, "c": 13.702}, "sites": [["K", "2a", 0, 0, 0], ["K", "2a", 0, 0, 0.3084], ["Ta", "2a", 0, 0, 0.6465], ["O", "2a", 0, 0, 0.513], ["O", "4b", 0, 0.5, 0.1631], ["F", "2a", 0, 0, 0.809]], "relaxed_in": "r²SCAN", "before_relaxation": {"source": "a calculated one, made by putting other elements into a structure from the Materials Project or the Crystallography Open Database and relaxing it with the learned potential PET-OMat", "space_group": "I4mm", "cell": {"a": 3.987, "c": 13.93}, "sites": [["K", "2a", 0, 0, 0], ["K", "2a", 0, 0, 0.3082], ["Ta", "2a", 0, 0, 0.6466], ["O", "2a", 0, 0, 0.5141], ["O", "4b", 0, 0.5, 0.1627], ["F", "2a", 0, 0, 0.8093]]}}, "values": {"formation_energy_eV_per_atom": -2.924, "energy_above_hull_meV_per_atom": 4, "cohesive_energy_eV_per_atom": 5.65, "band_gap_eV": 2.86, "gap_is_direct": false, "least_direct_gap_eV": 3.71, "density_g_per_cm3": 5.07, "volume_Å3_per_atom": 15.27, "magnetic_order": "none", "formation_energy_with_spin_orbit_eV_per_atom": -2.922, "band_gap_with_spin_orbit_eV": 2.84, "least_direct_gap_with_spin_orbit_eV": 3.64, "dimensions_of_bonding": 3, "is_polar": true, "nearest_neighbours_Å": {"Ta–O": 1.83, "Ta–F": 2.23, "K–F": 2.62}, "neighbours": {"K1": "1 F at 2.62 Å and 8 O (4 at 2.80 and 4 at 2.98 Å)", "K2": "4 F at 2.79 Å and 5 O at 2.80 Å", "Ta": "5 O (1 at 1.83 and 4 at 1.99 Å) and 1 F at 2.23 Å [TaO₅F octahedron, uneven bonds, angles 83 to 97°]", "O1": "1 Ta at 1.83 Å and 5 K at 2.80 Å", "O2": "2 Ta at 1.99 Å (167° apart) and 4 K (2 at 2.80 and 2 at 2.98 Å)", "F": "1 Ta at 2.23 Å and 5 K (1 at 2.62 and 4 at 2.79 Å)"}, "shortest_distances_of_other_pairs_Å": {"K–Ta": 3.44, "K–K": 3.83, "Ta–Ta": 3.95}, "lowest_mixture_of_other_formulas": [{"formula": "KTaO3", "space_group": "Pm-3m", "share_of_atoms": 0.714, "formation_energy_eV_per_atom": -2.928, "structure_is_from": "the Materials Project"}, {"formula": "KF", "space_group": "Fm-3m", "share_of_atoms": 0.286, "formation_energy_eV_per_atom": -2.929, "structure_is_from": "the Materials Project"}], "energy_above_that_mixture_meV_per_atom": 4}, "notes_on_the_results": {"notes": ["Through its 5 O and 1 F, Ta shares corners with 4 Ta (Ta–O–Ta 167°). That count leaves out K.", "No moments survive from a start with parallel spins.", "The band gap is indirect, from the zone-boundary point k = (0.5, 0.5, 0.5) to Γ. The least direct gap lies at Γ. Here k is in the reciprocal axes of the conventional cell."]}, "run_times": {"relaxation_and_ground_state": ["r²SCAN single point, 3 runs (7 atoms): from 8 s (75 k-points) to 13 s (400 k-points) on 4 vCPUs (Intel Xeon), summing to 32 s.", "r²SCAN relaxation (7 atoms, 100 k-points, 6 steps): 13 s on 4 vCPUs (Intel Xeon).", "r²SCAN single point with band energies, 6 runs (7 atoms, 100 k-points): from 8 s (bands at 6 k-points) to 14 s (bands at 60 k-points) on 4 vCPUs (Intel Xeon), summing to 64 s.", "r²SCAN+SOC single point with band energies (7 atoms, 75 k-points, bands at 9 k-points): 15 s on 4 vCPUs (Intel Xeon).", "Together these used 8.3 vCPU-minutes."]}}